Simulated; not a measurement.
{"formula": "Ir2ZrIn", "space_group": "Pmmm", "property": "electric field gradients and quadrupole couplings", "method": {"name": "r²SCAN", "program": "dft", "known_error": "These runs use's own PAW data, which differ from the ground state's."}, "notes": ["The gradients are for atoms at rest. Vzz is the tensor's principal value of largest size. A coupling is the size of eQVzz/h, for the isotope's tabulated quadrupole moment Q (Stone, IAEA, INDC(NDS)-0833, 2021).", "Spin–orbit coupling is left out, which can move the gradients at and beside Ir and In. In our tests it moved some heavy elements' by next to nothing, and Bi's in Bi₂Se₃ by over half."], "caution": "Some of these results are doubtful; see the notes after them.", "values": {"sites": {"Ir": {"Vzz_1e21_V_per_m2": 9.91, "asymmetry": 0.8, "Vzz_axis": "along b", "isotope": "191Ir", "quadrupole_coupling_size_MHz": 195, "highest_NQR_line_MHz": 108}, "Zr": {"Vzz_1e21_V_per_m2": -4.72, "asymmetry": 0.24, "isotope": "91Zr", "quadrupole_coupling_size_MHz": 20.1, "highest_NQR_line_MHz": 5.96}, "In": {"Vzz_1e21_V_per_m2": -5.35, "asymmetry": 0.99, "isotope": "115In", "quadrupole_coupling_size_MHz": 99.9, "highest_NQR_line_MHz": 15.2}}}, "structure": {"cell": {"a": 3.117, "b": 3.627, "c": 6.102}, "sites": [["Ir", "2q", 0, 0, 0.2477], ["Zr", "1f", 0.5, 0.5, 0], ["In", "1h", 0.5, 0.5, 0.5]], "relaxed_in": "r²SCAN", "starting_structure": "a calculated one from the Alexandria database"}, "ground_state": {"method": "r²SCAN", "program": "dft", "energy_above_hull_meV_per_atom": 67, "magnetic_order": "none"}, "notes_on_the_results": {"notes": ["By Löwdin's projections in the DFT code, Ir's d orbitals hold 8.10 electrons, and dxy + dx²−y² − (dxz + dyz)/2 − dz² is −0.08, with z along the axis of Vzz. These counts move charge from anions to cations, so they compare only between sites with like neighbours, and to about 0.03 electron. A positive imbalance makes Vzz more positive, but uneven p orbitals, which aren't counted, often outweigh it.", "The gradient at Ir is less sure than the known error says.", "At Zr and In, a coarser mesh of k-points may change the gradient by up to a quarter, or by 0.04 × 10²¹ V/m² where it is small.", "Where the asymmetry is near 1, Vzz's sign and axis say little.", "The remaining notes are on the crystal's structure and ground state.", "The crystal lies 67 meV per atom above another structure of this formula, one from OQMD in space group I4/mmm."]}, "run_times": {"this_property": ["r²SCAN single point with electric field gradients (4 atoms, 14,300 k-points): 1.7 min on 4 vCPUs (Intel Xeon).", "r²SCAN single point with electric field gradients on a coarser k-mesh as a check (4 atoms, 5,700 k-points): 58 s on 4 vCPUs (Intel Xeon).", "r²SCAN single point (4 atoms, 3,120 k-points): 44 s on 4 vCPUs (Intel Xeon).", "Together these used 14 vCPU-minutes."]}}